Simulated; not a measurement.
{"formula": "Sc2V4Fe3C3", "space_group": "C2/c", "property": "relaxed structure and formation energy", "method": {"name": "r²SCAN", "program": "dft", "known_error": "On magnetic metals in our tests, it missed measured formation enthalpies by 0.08 eV per atom and volumes by 2% on average. Its competing phases and elements may have used any of our builds. Put on one zero, their energies agreed within 0.13 meV per atom in nine of ten, but about one magnetic run in fifty ended in another state."}, "notes": ["A learned potential took the relaxation's first steps, and DFT finished it. No distortion of lower symmetry was looked for, except any that an order of spins or orbitals brings, so the crystal may be unstable against one.", "The hull is built from a list of measured and predicted phases of these elements, in the same method. Most of those were relaxed by a learned potential and then loosely by DFT, which in a few left the potential's cell as it was.", "In our tests the cohesive energies of 22 transition metals missed by 0.4 eV per atom on average, and a compound carries its elements' errors in proportion.", "The states at the Fermi level are averaged over about 0.1 eV.", "A label such as V1 counts that element's sites, in the structure's order.", "Our list of phases has no other structure of this formula, so none was compared.", "r²SCAN puts the magnetic metals Cr, Fe and Co too low in energy beside many of their compounds, so one that has been made can seem unstable, most of all where that element is among its competing phases. In our tests, the formation energies of CoSb, Co₂P, Zr₂Co, HfCo₂, FeGe, FeSi and Cr₃Si lay about 0.1 to 0.2 eV per atom above measured ones, but those of Pt's alloys with Cr or Fe (CrPt₃, FePt, FePt₃ and Fe₃Pt) lay about as far below.", "r²SCAN can give a metal moments that are too large, or that the real one lacks, and can choose the wrong order."], "caution": "Some of these results are doubtful; see the notes after them.", "structure": {"cell": {"a": 8.9, "b": 5.143, "c": 13.18, "beta": 103.28}, "sites": [["Sc", "8f", 0.0407, 0.0821, 0.8795], ["V", "8f", 0.11, 0.4068, 0.0816], ["V", "8f", 0.2278, 0.4204, 0.4186], ["Fe", "4e", 0, 0.4213, 0.25], ["Fe", "8f", 0.2476, 0.1607, 0.2499], ["C", "4c", 0.25, 0.25, 0], ["C", "8f", 0.0863, 0.2592, 0.4999]], "relaxed_in": "r²SCAN", "before_relaxation": {"source": "a calculated one from the Open Quantum Materials Database", "space_group": "C2/c", "cell": {"a": 8.922, "b": 5.126, "c": 12.739, "beta": 103.89}, "sites": [["Sc", "8f", 0.0397, 0.0823, 0.8775], ["V", "8f", 0.1119, 0.4083, 0.086], ["V", "8f", 0.2251, 0.4196, 0.4138], ["Fe", "4e", 0, 0.4177, 0.25], ["Fe", "8f", 0.2498, 0.163, 0.25], ["C", "4c", 0.25, 0.25, 0], ["C", "8f", 0.0859, 0.2571, 0.4996]]}}, "values": {"formation_energy_eV_per_atom": -0.438, "energy_above_hull_meV_per_atom": 16, "cohesive_energy_eV_per_atom": 5.74, "band_gap_eV": 0.0, "states_at_fermi_level_per_eV_per_atom": 0.54, "unenhanced_sommerfeld_coefficient_mJ_per_K2_per_mol_of_atoms": 1.27, "density_g_per_cm3": 5.63, "volume_Å3_per_atom": 12.23, "magnetic_order": "antiferromagnetic", "kind_of_order_is_decided_in_this_method": false, "net_moment_μB_per_formula_unit": 0.0, "dimensions_of_bonding": 3, "is_polar": false, "nearest_neighbours_Å": {"V–C": 1.98, "Sc–C": 2.32, "Fe–Fe": 2.56}, "neighbours": {"Sc": "3 C (1 at 2.32 and 2 at 2.34 Å), 8 V at 2.95 to 3.08 Å, 6 Fe at 3.01 to 3.11 Å and 2 Sc at 3.32 and 3.52 Å", "V1 and V2": "3 C at 1.98 to 2.01 Å, 3 Fe at 2.59 to 2.64 Å, 5 V at 2.73 to 3.01 Å and 4 Sc at 2.95 to 3.08 Å", "Fe1 and Fe2": "4 Fe at 2.56 to 2.58 Å, 4 V at 2.59 to 2.64 Å and 4 Sc at 3.01 to 3.11 Å", "C1 and C2": "4 V at 1.98 to 2.01 Å and 2 Sc at 2.32 to 2.34 Å [CV₄Sc₂ octahedron, angles 86 to 98°]"}, "lowest_mixture_of_other_formulas": [{"formula": "ScFe2", "space_group": "Fd-3m", "share_of_atoms": 0.375, "formation_energy_eV_per_atom": -0.164, "structure_is_from": "the Materials Project"}, {"formula": "ScV4C4", "space_group": "I4/m", "share_of_atoms": 0.375, "formation_energy_eV_per_atom": -0.664, "structure_is_from": "our own calculations"}, {"formula": "V2C", "space_group": "Pnma", "share_of_atoms": 0.25, "formation_energy_eV_per_atom": -0.572, "structure_is_by_analogy": true}], "energy_above_that_mixture_meV_per_atom": 16}, "notes_on_the_results": {"notes": ["Through its 3 C, Sc shares edges with 1 Sc and 2 V, and corners with 1 Sc (Sc–C–Sc 180°) and 8 V. Through its 3 C, each V shares edges with 1 Sc and 2 V, and corners with 4 Sc and 5 V (V–C–V 93 to 180°). That count leaves out Fe.", "The formation energy is relative to hcp Sc (ferromagnetic in r²SCAN, unlike the real metal; the moments lower that metal by about 40 meV per Sc atom), bcc V, ferromagnetic bcc Fe and graphite.", "The V₂C in the mixture lies 9 meV per atom below a measured form, which is in space group Pbcn (COD 1533881).", "The magnetic order is undecided, since the lowest states are too close to rank with confidence."]}, "run_times": {"relaxation_and_ground_state": ["The learned potential PET-OMat, first guess at the structure, which DFT may not use (24 atoms): 16 s on 4 vCPUs (AMD EPYC).", "r²SCAN single point (24 atoms, 36 k-points, spin-polarised): 61 s on 4 vCPUs (Intel Xeon).", "r²SCAN single point, 26 runs: from 7 s (24 atoms, 120 k-points, light settings) to 3.0 min (24 atoms, 120 k-points, spin-polarised, light settings) on 16 vCPUs, summing to 19 min.", "r²SCAN relaxation, 3 runs (24 atoms, 144 k-points, spin-polarised): from 45 s (5 steps) to 93 s (6 steps) on 16 vCPUs, summing to 3.4 min.", "r²SCAN single point (24 atoms, 120 k-points, spin-polarised, light settings): 50 s on 16 vCPUs (Intel Xeon).", "r²SCAN single point with band energies (24 atoms, 300 k-points, bands at 201 k-points, spin-polarised): 4.1 min on 16 vCPUs (Intel Xeon).", "Together these used 7.3 vCPU-hours."]}}